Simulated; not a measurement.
{"formula": "Sc2Fe2B2C", "space_group": "C2/m", "property": "Bader charges", "method": {"name": "r²SCAN, with Bader's analysis of the density", "program": "our DFT code", "known_error": "In our tests on over 100 crystals, our DFT code's and VASP's mean charges of an element differed by 0.01 e in the median, and by about 0.3 e at most, in perchlorates, where our DFT code's match a calculation with all the electrons."}, "notes": ["A Bader charge is not an oxidation state: in a salt it's usually smaller, and in an alloy it also counts how the atoms share the space.", "Our own script averages the atoms' charges, and gives any maximum of the density on a bond between two like atoms of a non-metal or metalloid to those atoms.", "Electrons between the atoms, as in an electride, count as an atom's unless the density has a maximum there.", "The remaining notes are on the crystal's structure and ground state.", "r²SCAN puts the magnetic metals Cr, Fe and Co too low in energy beside many of their compounds, so one that has been made can seem unstable, most of all where that element is among its competing phases."], "caution": "The crystal's structure or ground state is in some doubt; see the notes after the results.", "structure": {"cell": {"a": 9.807, "b": 3.408, "c": 6.045, "beta": 127.53}, "sites": [["Sc", "4i", 0.4358, 0, 0.6856], ["Fe", "4i", 0.2095, 0, 0.1034], ["B", "4i", 0.1708, 0, 0.7309], ["C", "2a", 0, 0, 0]], "relaxed_in": "r²SCAN", "starting_structure": "a calculated one from the Alexandria database"}, "values": {"mean_charges_e": {"Sc": 1.68, "Fe": -0.01, "B": -0.92, "C": -1.5}, "mean_basin_volumes_Å3": {"Sc": 10.1, "Fe": 11.4, "B": 12.7, "C": 11.9}}, "ground_state": {"method": "r²SCAN", "program": "our DFT code", "energy_above_hull_meV_per_atom": 134, "magnetic_order": "antiferromagnetic", "kind_of_order_is_decided_in_this_method": false}, "notes_on_the_results": {"notes": ["The remaining notes are on the crystal's structure and ground state.", "The magnetic order is undecided, since the lowest states are too close to rank with confidence. DFT often gives a metal weak moments that the real one lacks, so this one's may not be real."]}, "run_times": {"this_property": ["Our DFT code, r²SCAN single point with Bader charges (14 atoms, 600 k-points, spin-polarised): 86 s on 16 vCPUs (AMD EPYC)."]}}